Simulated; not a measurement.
{"formula": "Li2BeCl4", "space_group": "I-42m", "property": "orbital make-up of the electronic states", "method": {"name": "r²SCAN, with Löwdin's projections of the states", "program": "our DFT code", "known_error": "In our tests on 61 crystals, our DFT code and VASP agreed within 0.05 eV on a centre and 1 point on a share nine times in ten, but another choice of orbitals often changes a share by 10 to 60% of itself, and typically moves a centre by 0.1 eV, or by 0.3 for an early metal's d and 0.7 for a metal's p."}, "notes": ["Our DFT code projects the states on free atoms' orbitals, made orthogonal by Löwdin's method, and our own script averages over energy, so counts and shares are approximate.", "A shell's centre is the mean energy of the middle 80% of its filled states, over all its element's atoms, and its marks are the means around their 10% and 90% points. Its count includes its share of the bonds, so a formally empty shell has one too.", "Energies are from the valence-band top, and states are counted down to −17 eV. A shell may have gaps between its marks, so its centre is a mean and needn't be a level. Weight in a distant band can pull a mark far out, and the centre too.", "The shares of the highest filled and the lowest empty state are means over any states that are degenerate with them. Those within 0.3 eV can differ, since a flatter band nearby can outweigh that state.", "The remaining notes are on the crystal's structure and ground state.", "The gap of a halide in r²SCAN is typically 25 to 35% too narrow, by our tests."], "caution": "Some of these results are doubtful; see the notes after them.", "structure": {"cell": {"a": 5.647, "c": 9.513}, "sites": [["Li", "4d", 0, 0.5, 0.25], ["Be", "2a", 0, 0, 0], ["Cl", "8i", 0.2118, 0.2118, 0.1184]], "relaxed_in": "r²SCAN", "starting_structure": "a calculated one from the Open Quantum Materials Database"}, "values": {"filled_shells": {"Cl 3p": {"electrons_per_atom": 5.5, "centre_eV": -1.22, "lower_mark_eV": -2.8, "upper_mark_eV": -0.2}}, "shares_within_0.3_eV_of_the_valence_band_top_percent": {"Cl 3p": 99, "the rest": 1}, "shares_within_0.3_eV_of_the_conduction_band_bottom_percent": {"Cl 3p": 2, "the rest": 98}, "shares_of_the_highest_filled_state_percent": {"Cl 3p": 100}, "shares_of_the_lowest_empty_state_percent": {"the rest": 100}}, "ground_state": {"method": "r²SCAN", "program": "our DFT code", "energy_above_hull_meV_per_atom": 6, "magnetic_order": "none"}, "notes_on_the_results": {"notes": ["The rest of the states lies in shells that aren't named, such as most elements' outer s, or in no orbital, as between the atoms. At the conduction-band bottom it is so large that the named shells are a poor description. Most metals' empty p shells aren't projected on, so their neighbours' counts and shares take in part of that weight.", "The remaining notes are on the crystal's structure and ground state.", "The crystal lies 6 meV per atom above another structure of this formula, one from the Materials Project in space group Pnma."]}, "run_times": {"this_property": ["Our DFT code, r²SCAN single point with density of states (7 atoms, 6×6×6 k-mesh, 12×12×12 k-mesh for the density of states): 12 s on 16 vCPUs (Intel Xeon)."]}}